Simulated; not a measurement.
{"material": "amorphous Sr₀.₉Mg₀.₁O₁ on GaN", "family": "amorphous insulators on GaN and silicon carbide", "design": {"channel": "GaN", "host": "Sr", "guest": "Mg", "share": 0.1, "nitrogen": 0}, "what": "one cell of amorphous Sr₀.₉Mg₀.₁O₁", "formula": "Mg5Sr46O51", "method": "Quenched from the melt with the learned potential PET-MAD, which also gave the vibrations, and relaxed with its cell in r²SCAN (our DFT code). The gap with vibrations is from one snapshot, so its difference from the gap at rest is noisy. A gap is at Γ. It passes over one filled level for every 20 anions, and up to as many empty ones that are spread over fewer than ten atoms. The optical permittivity is from r²SCAN in VASP.", "check_against_measurements": {"summary": "Barriers for holes were compared with 18 photoemission values from three groups, mostly of simple oxides on GaN. A change of insulator within one group's values was 0.63 eV off, against 1.03 eV for predicting no change, but among the metal oxides alone it was hardly better than predicting no change. Barriers for electrons failed the same check (1.6 eV off, no better than no change), and oxynitrides, the interface's own dipole and the other properties are unchecked.", "properties": {"barrier for holes": {"bar": "missed, with an error in a change of 0.63 eV, where 0.5 was allowed and predicting no change gives 1.03", "least_change_taken_as_resolved": "0.65 eV"}}, "failed": {"barrier for electrons": "an error in a change of 1.63 eV, against a bar of 0.50 and 1.60 for predicting no change"}}, "known_limit": "Against 12 measured cases on GaN and SiC, ten of this method's conduction edges were within about 0.8 eV, as often high as low. MgO's was about 3 eV too low, and that of an oxide of Al and Ti 1.5 eV too high. So a change in the barrier for electrons between insulators was no better than predicting none.", "caveats": ["By our own rule, a cell is partly crystallised if its cations' strongest Bragg peak is over half a perfect crystal's. Glassy ones have 0.15 to 0.4 of it, and some lie between.", "The hybrid's gaps of these glasses can miss those of real films by about 2 eV either way. Silica's is 9.9 eV against a measured 8.9 (Afanas'ev and Stesmans, 2000), and MgO's barriers on GaN are 2.3 eV for holes and 0.1 for electrons, against a measured 1.2 and 2.8 (Supardan and colleagues, 2019)."], "quench_ps": 13.8, "partly_crystallised": false, "gap_ev": {"r2scan": 2.13, "hse06": 3.021, "dielectric_dependent_pbe0": 4.21, "dielectric_dependent_pbe0_with_vibrations": 4.087}, "cations": {"Mg": {"anions_around": 3.8, "median_bond_angstrom": 1.97}, "Sr": {"anions_around": 5.065, "median_bond_angstrom": 2.499}}, "largest_force_left_ev_angstrom": 0.026, "structure_from_learned_potential": {"lattice_angstrom": [[12.69, 0.0, 0.0], [0.0, 12.69, 0.0], [0.0, 0.0, 12.69]], "sites_fractional": [["Mg", 0.2623, 0.3433, 0.5636], ["O", 0.9783, 0.976, 0.2156], ["Sr", 0.1367, 0.5676, 0.0908], ["Sr", 0.0256, 0.3, 0.5456], ["Sr", 0.3649, 0.0457, 0.1542], ["O", 0.2776, 0.3542, 0.4134], ["O", 0.6912, 0.7655, 0.6178], ["Sr", 0.4732, 0.4272, 0.4404], ["O", 0.1878, 0.1978, 0.5883], ["O", 0.4492, 0.8787, 0.2024], ["O", 0.6236, 0.0782, 0.6191], ["Sr", 0.6, 0.963, 0.0088], ["O", 0.3803, 0.1295, 0.7527], ["O", 0.8275, 0.5564, 0.3956], ["O", 0.8829, 0.5583, 0.6744], ["Sr", 0.5065, 0.2293, 0.6362], ["Sr", 0.7352, 0.1457, 0.7755], ["Sr", 0.6134, 0.2555, 0.2041], ["Mg", 0.9149, 0.4328, 0.3441], ["Mg", 0.8775, 0.869, 0.2129], ["O", 0.3537, 0.37, 0.9185], ["Sr", 0.3929, 0.809, 0.0264], ["O", 0.4585, 0.2028, 0.1114], ["O", 0.839, 0.3504, 0.5553], ["Sr", 0.9773, 0.6814, 0.3881], ["O", 0.3992, 0.3833, 0.621], ["O", 0.5718, 0.7819, 0.9607], ["Sr", 0.2188, 0.7901, 0.231], ["Sr", 0.3833, 0.9131, 0.3976], ["Sr", 0.715, 0.7021, 0.056], ["O", 0.621, 0.5321, 0.8141], ["Sr", 0.0951, 0.0527, 0.0981], ["Sr", 0.8271, 0.1049, 0.16], ["Sr", 0.1677, 0.4859, 0.3332], ["Sr", 0.2828, 0.0392, 0.6181], ["Sr", 0.46, 0.6736, 0.2754], ["O", 0.2304, 0.9226, 0.0712], ["Sr", 0.9885, 0.9798, 0.4112], ["Sr", 0.8894, 0.7589, 0.6648], ["O", 0.0466, 0.7184, 0.5594], ["Sr", 0.5528, 0.0934, 0.4256], ["Sr", 0.2389, 0.2749, 0.7798], ["O", 0.5864, 0.2907, 0.7933], ["Sr", 0.0242, 0.043, 0.6955], ["O", 0.6912, 0.0901, 0.2976], ["Sr", 0.0722, 0.5541, 0.6414], ["O", 0.4298, 0.9996, 0.9476], ["O", 0.7953, 0.3517, 0.2803], ["Sr", 0.9597, 0.2392, 0.9132], ["Sr", 0.2051, 0.8121, 0.5641], ["Sr", 0.8889, 0.538, 0.8834], ["O", 0.3215, 0.7375, 0.3975], ["O", 0.9055, 0.9524, 0.5897], ["Sr", 0.455, 0.4536, 0.7824], ["Sr", 0.3538, 0.2892, 0.2493], ["Sr", 0.6829, 0.5107, 0.259], ["O", 0.9797, 0.2095, 0.1054], ["O", 0.0155, 0.4789, 0.4676], ["O", 0.6762, 0.9866, 0.8479], ["Sr", 0.8851, 0.3798, 0.1093], ["Sr", 0.724, 0.9362, 0.5444], ["O", 0.8497, 0.8287, 0.3554], ["O", 0.1569, 0.3979, 0.6614], ["O", 0.5756, 0.8722, 0.4279], ["Sr", 0.8407, 0.9191, 0.9101], ["Sr", 0.5005, 0.7409, 0.5469], ["O", 0.3838, 0.1002, 0.3465], ["O", 0.2517, 0.4324, 0.1622], ["Sr", 0.2051, 0.1462, 0.3968], ["O", 0.0001, 0.1831, 0.3882], ["Sr", 0.6351, 0.8929, 0.2552], ["Mg", 0.0404, 0.2433, 0.248], ["O", 0.552, 0.5962, 0.4307], ["Sr", 0.4581, 0.2003, 0.9241], ["O", 0.5826, 0.2747, 0.4504], ["Sr", 0.1686, 0.3107, 0.0468], ["O", 0.183, 0.9599, 0.4477], ["O", 0.0905, 0.6592, 0.2446], ["O", 0.0248, 0.3982, 0.2439], ["Sr", 0.5082, 0.9749, 0.7487], ["O", 0.6501, 0.7004, 0.2311], ["O", 0.1864, 0.1841, 0.2053], ["Sr", 0.7095, 0.7032, 0.4213], ["O", 0.729, 0.2329, 0.0557], ["O", 0.9068, 0.0792, 0.8353], ["O", 0.7643, 0.5195, 0.0556], ["O", 0.0327, 0.4444, 0.9801], ["Sr", 0.6566, 0.7134, 0.8012], ["O", 0.3992, 0.8876, 0.606], ["O", 0.15, 0.168, 0.9113], ["Mg", 0.872, 0.4982, 0.5324], ["O", 0.8365, 0.7355, 0.8616], ["O", 0.5083, 0.4317, 0.2286], ["Sr", 0.2482, 0.0036, 0.8865], ["O", 0.8251, 0.3571, 0.8452], ["Sr", 0.6725, 0.3832, 0.9494], ["O", 0.322, 0.6589, 0.117], ["Sr", 0.4024, 0.4851, 0.0774], ["O", 0.777, 0.9018, 0.1006], ["Sr", 0.7698, 0.2372, 0.4254], ["Sr", 0.7303, 0.419, 0.6998], ["O", 0.1709, 0.9366, 0.7256]]}, "structure_after_r2scan": {"lattice_angstrom": [[12.838, 0.044, 0.188], [0.044, 12.737, 0.118], [0.188, 0.118, 12.528]], "sites_fractional": [["Mg", 0.2579, 0.3388, 0.5623], ["O", 0.976, 0.9777, 0.2167], ["Sr", 0.141, 0.573, 0.0835], ["Sr", 0.0221, 0.298, 0.5477], ["Sr", 0.3619, 0.0459, 0.1555], ["O", 0.2757, 0.3529, 0.4102], ["O", 0.6885, 0.7688, 0.6176], ["Sr", 0.4667, 0.4266, 0.4372], ["O", 0.1836, 0.1936, 0.5908], ["O", 0.4481, 0.8784, 0.2035], ["O", 0.6307, 0.0813, 0.6099], ["Sr", 0.6011, 0.971, 0.0102], ["O", 0.3856, 0.1289, 0.7485], ["O", 0.8256, 0.5559, 0.3952], ["O", 0.877, 0.5591, 0.6733], ["Sr", 0.5117, 0.2312, 0.6336], ["Sr", 0.7416, 0.1489, 0.7615], ["Sr", 0.6116, 0.2543, 0.2138], ["Mg", 0.9129, 0.4326, 0.3422], ["Mg", 0.8746, 0.8734, 0.2159], ["O", 0.3576, 0.3675, 0.918], ["Sr", 0.4007, 0.8133, 0.0273], ["O", 0.4673, 0.1955, 0.1129], ["O", 0.8339, 0.3459, 0.562], ["Sr", 0.9763, 0.68, 0.3887], ["O", 0.3922, 0.3751, 0.6223], ["O", 0.5799, 0.7897, 0.9619], ["Sr", 0.221, 0.7866, 0.2294], ["Sr", 0.3816, 0.9095, 0.3976], ["Sr", 0.7204, 0.7072, 0.0566], ["O", 0.6151, 0.5326, 0.8201], ["Sr", 0.0971, 0.054, 0.0964], ["Sr", 0.8272, 0.1057, 0.1602], ["Sr", 0.1627, 0.4817, 0.3286], ["Sr", 0.2873, 0.0389, 0.6171], ["Sr", 0.4592, 0.6711, 0.2775], ["O", 0.234, 0.9233, 0.0723], ["Sr", 0.9909, 0.9786, 0.4115], ["Sr", 0.8868, 0.7596, 0.6623], ["O", 0.0471, 0.7176, 0.5598], ["Sr", 0.5489, 0.0885, 0.4257], ["Sr", 0.2436, 0.2747, 0.7798], ["O", 0.5917, 0.2924, 0.7909], ["Sr", 0.0291, 0.041, 0.686], ["O", 0.6934, 0.0857, 0.3031], ["Sr", 0.0659, 0.5496, 0.6402], ["O", 0.4332, 0.9997, 0.9451], ["O", 0.7946, 0.3531, 0.2852], ["Sr", 0.9641, 0.2405, 0.9085], ["Sr", 0.2041, 0.8104, 0.5666], ["Sr", 0.8899, 0.5401, 0.8886], ["O", 0.3186, 0.7372, 0.3971], ["O", 0.9042, 0.9485, 0.5918], ["Sr", 0.4584, 0.4488, 0.779], ["Sr", 0.3523, 0.2889, 0.2442], ["Sr", 0.681, 0.5093, 0.2583], ["O", 0.9808, 0.2094, 0.1044], ["O", 0.0102, 0.4762, 0.467], ["O", 0.6784, 0.9989, 0.8468], ["Sr", 0.8833, 0.3774, 0.109], ["Sr", 0.7293, 0.9355, 0.5307], ["O", 0.8468, 0.8274, 0.3604], ["O", 0.1518, 0.3943, 0.6619], ["O", 0.5733, 0.8727, 0.4279], ["Sr", 0.8396, 0.924, 0.9035], ["Sr", 0.504, 0.7433, 0.552], ["O", 0.3805, 0.0975, 0.3488], ["O", 0.2511, 0.4337, 0.1576], ["Sr", 0.2031, 0.1451, 0.3983], ["O", 0.0006, 0.1783, 0.3939], ["Sr", 0.6309, 0.8915, 0.2524], ["Mg", 0.0377, 0.2386, 0.2501], ["O", 0.5477, 0.5953, 0.4339], ["Sr", 0.4595, 0.1994, 0.9226], ["O", 0.5762, 0.2727, 0.4388], ["Sr", 0.1618, 0.3148, 0.0496], ["O", 0.1819, 0.96, 0.4515], ["O", 0.0922, 0.6568, 0.2427], ["O", 0.0238, 0.3923, 0.243], ["Sr", 0.5155, 0.9768, 0.7471], ["O", 0.6482, 0.7012, 0.2329], ["O", 0.1858, 0.1836, 0.2049], ["Sr", 0.7071, 0.6996, 0.4205], ["O", 0.7327, 0.2404, 0.0669], ["O", 0.9103, 0.0857, 0.8274], ["O", 0.7629, 0.5211, 0.0584], ["O", 0.0342, 0.4523, 0.9799], ["Sr", 0.6592, 0.7109, 0.8036], ["O", 0.4002, 0.8868, 0.61], ["O", 0.1553, 0.1681, 0.9169], ["Mg", 0.8679, 0.4946, 0.5331], ["O", 0.8363, 0.7378, 0.8625], ["O", 0.5051, 0.4341, 0.2266], ["Sr", 0.253, 0.0039, 0.8851], ["O", 0.8283, 0.3632, 0.8547], ["Sr", 0.6717, 0.3831, 0.9569], ["O", 0.3242, 0.66, 0.1123], ["Sr", 0.4021, 0.4884, 0.073], ["O", 0.7784, 0.9046, 0.1006], ["Sr", 0.7641, 0.2357, 0.4309], ["Sr", 0.7324, 0.423, 0.7096], ["O", 0.1725, 0.9368, 0.727]]}, "run_times": ["r²SCAN and HSE06 on the channel's crystal in our DFT code (4 atoms): 11 s on 16 vCPUs (Intel Xeon).", "melt, quench and vibrations of the glass with PET-MAD, 6 runs (102 atoms): 894 to 1,882 s each on 4 vCPUs (AMD EPYC, Intel Xeon).", "r²SCAN relaxation of the glass in our DFT code, 6 runs (102 atoms): 158 to 782 s each on 16 vCPUs (Intel Xeon).", "levels of the glass in our DFT code, once with HSE06 and twice with dielectric-dependent PBE0, 6 runs (102 atoms): 407 to 656 s each on 16 vCPUs (Intel Xeon).", "melt and quench of the insulator on the channel with PET-MAD, 10 runs (285 atoms): 1,253 to 2,667 s each on 16 vCPUs (AMD EPYC).", "r²SCAN relaxation of the stack in our DFT code, 10 runs (375 atoms): 675 to 1,711 s each on 16 vCPUs (Intel Xeon)."]}